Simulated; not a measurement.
{"formula": "Sc2TiNiCu2Al3", "space_group": "Amm2", "property": "relaxed structure and formation energy", "method": {"name": "r²SCAN", "program": "dft", "known_error": "On alloys and other crystals with few anions or none in our tests, it missed measured formation enthalpies by 0.05 eV per atom and volumes by 1.5% on average. Its competing phases and elements may have used any of our builds. Put on one zero, their energies agreed within 0.13 meV per atom in nine of ten, but about one magnetic run in fifty ended in another state."}, "notes": ["A learned potential took the relaxation's first steps, and DFT finished it. No distortion of lower symmetry was looked for, except any that an order of spins or orbitals brings, so the crystal may be unstable against one.", "The hull is built from a list of measured and predicted phases of these elements, in the same method. Most of those were relaxed by a learned potential and then loosely by DFT, which in a few left the potential's cell as it was.", "In our tests the cohesive energies of 22 transition metals missed by 0.4 eV per atom on average, and a compound carries its elements' errors in proportion.", "The states at the Fermi level are averaged over about 0.1 eV.", "A label such as Al1 counts that element's sites, in the structure's order.", "Our list of phases has no other structure of this formula, so none was compared."], "structure": {"cell": {"a": 3.392, "b": 11.99, "c": 6.885}, "sites": [["Sc", "4d", 0, 0.2024, 0], ["Ti", "2a", 0, 0, 0.3973], ["Ni", "2a", 0, 0, 0.7948], ["Cu", "4e", 0.5, 0.1617, 0.3001], ["Al", "2b", 0.5, 0, 0.0545], ["Al", "4e", 0.5, 0.1218, 0.6668]], "relaxed_in": "r²SCAN", "before_relaxation": {"source": "a calculated one from the Open Quantum Materials Database", "space_group": "Amm2", "cell": {"a": 3.502, "b": 11.866, "c": 6.822}, "sites": [["Sc", "4d", 0, 0.2035, 0], ["Ti", "2a", 0, 0, 0.3923], ["Ni", "2a", 0, 0, 0.7924], ["Cu", "4e", 0.5, 0.1621, 0.2985], ["Al", "2b", 0.5, 0, 0.05], ["Al", "4e", 0.5, 0.1214, 0.6668]]}}, "values": {"formation_energy_eV_per_atom": -0.5, "energy_above_hull_meV_per_atom": 22, "cohesive_energy_eV_per_atom": 4.5, "band_gap_eV": 0.0, "states_at_fermi_level_per_eV_per_atom": 0.49, "unenhanced_sommerfeld_coefficient_mJ_per_K2_per_mol_of_atoms": 1.16, "density_g_per_cm3": 4.8, "volume_Å3_per_atom": 15.56, "magnetic_order": "none", "dimensions_of_bonding": 3, "is_polar": true, "nearest_neighbours_Å": {"Ni–Al": 2.41, "Cu–Al": 2.57, "Ti–Cu": 2.66, "Sc–Cu": 2.72}, "neighbours": {"Sc": "4 Cu (2 at 2.72 and 2 at 2.73 Å), 1 Ni at 2.81 Å, 6 Al (2 at 2.94, 2 at 2.98 and 2 at 3.01 Å) and 2 Sc at 3.39 Å", "Ti": "4 Cu at 2.66 Å, 1 Ni at 2.74 Å, 6 Al at 2.91 Å and 2 Ti at 3.39 Å", "Ni": "6 Al (4 at 2.41 and 2 at 2.46 Å), 1 Ti at 2.74 Å and 2 Sc at 2.81 Å", "Cu": "3 Al (2 at 2.57 and 1 at 2.75 Å), 2 Ti at 2.66 Å and 4 Sc (2 at 2.72 and 2 at 2.73 Å)", "Al1": "2 Ni at 2.46 Å, 2 Cu at 2.57 Å, 2 Ti at 2.91 Å and 4 Sc at 2.98 Å", "Al2": "2 Ni at 2.41 Å, 2 Cu at 2.57 and 2.75 Å, 2 Ti at 2.91 Å, 1 Al at 2.92 Å and 4 Sc (2 at 2.94 and 2 at 3.01 Å)"}, "shortest_distances_of_other_pairs_Å": {"Ni–Ni": 3.39, "Cu–Cu": 3.39, "Sc–Ti": 3.64}, "lowest_mixture_of_other_formulas": [{"formula": "Sc3NiCu2Al3", "space_group": "P-62m", "share_of_atoms": 0.667, "formation_energy_eV_per_atom": -0.553, "structure_is_from": "OQMD"}, {"formula": "TiCuAl", "space_group": "Cmcm", "share_of_atoms": 0.222, "formation_energy_eV_per_atom": -0.401, "structure_is_from": "our own calculations"}, {"formula": "TiNiAl", "space_group": "P-62m", "share_of_atoms": 0.111, "formation_energy_eV_per_atom": -0.577, "structure_is_by_analogy": true}], "energy_above_that_mixture_meV_per_atom": 22}, "notes_on_the_results": {"notes": ["The formation energy is relative to hcp Sc (ferromagnetic in r²SCAN, unlike the real metal; the moments lower that metal by about 40 meV per Sc atom), ω-Ti (lower in r²SCAN than its usual form), ferromagnetic fcc Ni, fcc Cu and fcc Al.", "No lower state came from starting with parallel or opposed spins. The first, coarse run had moments, which died in the relaxation."]}, "run_times": {"relaxation_and_ground_state": ["The learned potential PET-OMat, first guess at the structure, which DFT may not use (9 atoms): 10 s on 4 vCPUs (AMD EPYC).", "r²SCAN single point, 10 runs (9 atoms): from 13 s (210 k-points, light settings) to 31 s (210 k-points, spin-polarised, light settings) on 4 vCPUs (AMD EPYC), summing to 3.4 min.", "r²SCAN single point, 4 runs (18 atoms, spin-polarised, light settings): from 16 s (120 k-points) to 45 s (192 k-points) on 16 vCPUs (AMD EPYC), summing to 2.0 min.", "r²SCAN relaxation, 2 runs (9 atoms, 256 k-points, spin-polarised, 5 steps): 21 to 32 s each on 16 vCPUs (AMD EPYC).", "r²SCAN single point with band energies (9 atoms, 360 k-points, bands at 265 k-points): 14 s on 16 vCPUs (AMD EPYC).", "Together these used 64 vCPU-minutes."]}}